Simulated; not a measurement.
{"fragment": "Ru(tmm)(CO)3", "formula": "RuC7H6O3", "covered_by": "H*, 20 in the cell, or 11.8 a nm²", "abbreviations": {"tmm": "trimethylenemethane, C4H6"}, "face": "Ru(10-15)", "about": "Part of a network of reactions for the thermal atomic layer deposition of Ru on itself. The slab was cut from the crystal at rev-vdW-DF2's lattice (a = 2.711, c = 4.276 Å), and is 7.2 Å thick, with its lowest 50% of atoms held. It has narrow (0001) terraces, between steps of both close-packed sorts. In rev-vdW-DF2's tests of this slab with Cl, CO and an adatom, a finer k-mesh than the energies' moved an energy of adsorption by up to 0.01 eV (0.6%), a wider cell (where the site was the same) by 0.01 eV (0.6%), and more held layers by 0.13 eV (7.0%), where the percentages are of those energies' mean size.", "method": "Plane-wave PAW DFT in our DFT code. rev-vdW-DF2 made the structures and vibrations, from starts that learned potentials proposed, and r²SCAN+rVV10, optB88-vdW and RPBE are single points on those structures. optB88-vdW is close kin to rev-vdW-DF2, so their agreement shows little. RPBE has no dispersion, so it binds large fragments too weakly, to the slab and to each other. A star marks what is adsorbed. Energies are electronic, with no zero-point energy unless they say so. PET-MAD ran with D3 dispersion. The slab is Ru100, with its lowest 50 atoms held, in a cell of 1.69 nm² by 27.5 Å, with a dipole correction. Its k-mesh is 2×2 shifted for structures and 2×2 shifted for energies, which are extrapolated from a Gaussian smearing of 0.2 eV. Each energy had a search for lower electronic states. rev-vdW-DF2's also tested for a magnet, and the other methods have spin only where it found one. In a bond or a structure the slab's atoms are marked (s) and the layer's (l), and z is from the slab's highest atom under the layer alone. Atoms count as bonded within 1.22 times the sum of their covalent radii plus 0.1 Å, and hollows of different stacking aren't told apart. Wavenumbers are with the slab held still, so by the reduced mass the stretch of a bond to one of its atoms is too low, by up to about half where that atom is much the lighter. The layer is held still too, so the stretch of a heavy atom's bond to one of its light atoms can be several times too low. The layer's copies are spectators, and whatever the equation names is added to them. Every structure has that same count, which stay whole on the slab but are arranged anew, and its energy is taken against the layer alone, as its own search arranged it, which needn't be the lowest way. What is added can squeeze the spectators into the rest of a small cell, which can cost more than on a wide face at this coverage. Only a metal atom that is added, bare or in a complex, may bond to spectators, and not if one of its ligands is their like. Any other bond to one counts as another species, and so as another step. Whether such a layer would form, or last at a process's temperature, isn't tested here.", "the_layer_alone_in_rev-vdW-DF2": {"copies_by_their_bonds": {"H to 3 Ru": 10, "H to 2 Ru": 10}}, "known_errors": ["Against 9 binding energies of H, O and small molecules on Ru, Rh and Ir, derived from measurements, the mean absolute error was 0.33 eV (29% of the mean size) in rev-vdW-DF2, 0.49 (43%) in r²SCAN+rVV10, 0.33 (29%) in optB88-vdW and 0.29 (25%) in RPBE. In rev-vdW-DF2, all of them were too strong. RPBE's error is mostly that of NH₃ and two alkanes, which it binds too weakly or not at all. In rev-vdW-DF2, 7 differences between them of over 0.2 eV (0.61 on average) were 25% off, and 100% had the right sign. So rev-vdW-DF2 missed our pass mark (0.2 eV and 25%, with differences under 50% off and 85% right in sign). Trends between faces are barely tested. No measured case had a halogen, a precursor or a large ligand, or was on Mo or a compound.", "In all 26 whole reactions that were checked against tabulated enthalpies (of metal halides, carbonyls and RuO₄), all four methods put the way from the gaseous precursor to the film too far uphill, by a mean 1.6 to 1.9 eV a molecule (47% to 57% of the mean size). Their spread doesn't show this error, and how it's shared among the steps is unknown.", "That check is of clean faces. Among spectators only two values were checked, water's binding among O on Ru and CO's barrier to burning among O on Rh (with 0.44 of a layer, against the measured 0.5), and the mean absolute error was 0.18 eV (20% of the mean size) in rev-vdW-DF2, 0.33 (37%) in r²SCAN+rVV10, 0.18 (21%) in optB88-vdW and 0.27 (30%) in RPBE. These are too few for a pass.", "A lower arrangement may exist. A fragment that is no step's reactant has seldom had such a start.", "Of 161 random states and tops on covered faces, a search twice as long from another seed found one lower by over 0.1 eV for 29 (18%), by 1.12 eV at most, and only a higher one for 25. It found one for 1 of the 2 that had none.", "In 14 random cases with no spin in the narrower cells, VASP's r²SCAN+rVV10 gave the saddles' heights over their two ends within 0.008 eV of this program's on average (1.0% of their mean size), and 0.04 eV at worst."], "search": "The learned potential PET-MAD relaxed 56 starts, and then 32 changes to the lowest. The starts brought the free molecule down onto the layer or into a hole in it, or took its poses from the clean face, so a lower form may lie behind a barrier. Some were set aside, as it broke up (3 starts). Another learned potential relaxed the lowest again. DFT relaxed 6 of the proposed structures. The given state is from one that was taken from the path of a step.", "reaction": "Ru(tmm)(CO)3(g) → Ru(tmm)(CO)3*", "its_energy_eV": {"covered": {"rev-vdW-DF2": -3.48, "r²SCAN+rVV10": -4.13, "optB88-vdW": -3.09, "RPBE": -0.37, "range": "3.76 eV, 136% of their mean size (1.04 eV without RPBE)", "signs": "agree"}, "clean": {"rev-vdW-DF2": -4.77, "r²SCAN+rVV10": -5.42, "optB88-vdW": -4.58, "RPBE": -2.24}}, "rise_from_the_clean_face_eV": {"rev-vdW-DF2": 1.29, "r²SCAN+rVV10": 1.29, "optB88-vdW": 1.49, "RPBE": 1.87, "range": "0.58 eV, 39% of their mean size (0.20 eV without RPBE)", "signs": "agree"}, "entrance": "PET-MAD pressed the molecule through the layer onto the slab and lifted it off in several ways, and DFT relaxed only the highest point of the lowest one or two, with the height of its centre held and springs that keep its bonds from stretching far, which can raise it. A point whose layer then moved by over 0.8 Å is passed over, so the easiest way in may be lower. It lay 3.9 Å from the slab, and at -0.35 eV against the free molecule in rev-vdW-DF2. So no clear barrier over the gas was seen, but the potential may hide one further in.", "in_rev-vdW-DF2": {"bonded": "Ru to 5 Ru; C to 1 Ru (×2); C to 2 Ru; O to 1 Ru; C to 4 Ru", "bonded_on_the_clean_face": "Ru to 5 Ru; C to 1 Ru (×4); C to 2 Ru; O to 1 Ru", "bonds_to_the_slab_Å": {"Ru1–Ru(s)": [2.69, 2.74, 2.8, 2.81, 2.98], "C6–Ru(s)": [2.16], "C9–Ru(s)": [2.17], "C12–Ru(s)": [2.09, 2.46], "O13–Ru(s)": [2.23], "C16–Ru(s)": [2.07, 2.23, 2.24, 2.39]}, "own_bonds_Å": {"Ru1–C2": 2.19, "C2–C5": 1.45, "C5–C6": 1.45, "C5–C9": 1.45, "Ru1–C12": 1.93, "C12–O13": 1.23, "Ru1–C14": 1.92, "C14–O15": 1.15, "Ru1–O17": 2.35, "C16–O17": 1.25}, "bader_charge_e": -1.09, "bader_charges_e": {"Ru1": 0.57, "C2": -0.13, "C5": -0.05, "C6": -0.16, "C9": -0.14, "C12": 0.54, "O13": -1.09, "C14": 0.97, "O15": -1.09, "C16": 0.37, "O17": -1.08}, "work_function_eV": {"the_layer_alone": 5.53, "with_it": 5.16}, "wavenumbers_cm-1": "57 89 101 115 127 132 150 157 176 187 199 274 286 323 342 357 367 391 398 411 427 441 442 462 475 556 614 699 741 765 852 921 944 995 1008 1019 1036 1302 1305 1350 1419 1428 1442 1492 1987 2974 2987 3003 3062 3072 3078", "to_the_nearest_spectators_Å": ["C9–H(l) 2.43", "O13–H(l) 2.52", "O15–H(l) 2.74"], "structure_Å": "Ru1 0.00 0.00 0.85; C2 0.91 0.61 2.74; H3 0.24 1.33 3.24; H4 1.08 -0.30 3.32; C5 2.11 1.19 2.16; C6 3.25 0.35 1.87; H7 3.26 -0.63 2.37; H8 4.23 0.85 1.90; C9 2.20 2.62 1.92; H10 1.56 3.24 2.55; H11 3.22 3.00 1.86; C12 -1.25 1.44 0.54; O13 -2.20 1.99 1.10; C14 -1.27 -0.75 2.07; O15 -1.92 -1.13 2.95; C16 1.85 -1.95 0.22; O17 1.12 -2.04 1.23; Ru(s) -0.68 1.42 -1.47; Ru(s) 0.63 -0.96 -1.58; Ru(s) -2.01 -0.87 -0.80; Ru(s) 1.34 2.49 -0.07; Ru(s) 2.60 0.13 -0.18; Ru(s) -3.30 1.61 -0.81; Ru(s) 1.89 -3.31 -1.54; Ru(s) 3.87 -2.23 -0.15; H(l) 0.21 3.53 0.87; H(l) -1.57 4.21 0.10; H(l) -3.89 -1.82 1.18"}, "doubts": ["Some of these results are doubtful; see the notes after them."], "notes_on_the_results": {"doubts": ["Ru(tmm)(CO)3* has a ligand that touches its Ru only by another atom than the usual C, which is 2.76 Å away.", "On PET-MAD 10 of 64 starts of Ru(tmm)(CO)3* on the clean face broke up, so it may split as it lands. Its state is only the lowest that stayed whole."]}, "run_times": ["a search for a fragment's layers with the learned potential PET-MAD (140 atoms): 1,670 s on 16 vCPUs (AMD EPYC).", "anneals by molecular dynamics, and relaxations with a learned potential, and not DFT (120 atoms): 63 s on one shared H100.", "relaxations with a learned potential, and not DFT, 2 runs (120 to 137 atoms): 1 to 3 s each on one shared H100.", "rev-vdW-DF2 relaxation of a slab in our DFT code, 10 runs (120 to 137 atoms): 158 to 1,892 s each on 16 vCPUs (AMD EPYC, Intel Xeon).", "rev-vdW-DF2 single point on a slab in our DFT code, with a search for lower electronic states, 7 runs (120 to 137 atoms): 84 to 1,389 s each on 16 vCPUs (AMD EPYC, Intel Xeon).", "a search for a fragment's poses with the learned potential PET-MAD (117 atoms): 899 s on 16 vCPUs (AMD EPYC).", "a search for a fragment's poses among spectators with the learned potential PET-MAD (137 atoms): 1,499 s on 16 vCPUs (Intel Xeon).", "r²SCAN+rVV10 single point on a slab in our DFT code, with a search for lower electronic states, 4 runs (120 to 137 atoms): 261 to 631 s each on 16 vCPUs (AMD EPYC, Intel Xeon).", "optB88-vdW single point on a slab in our DFT code, with a search for lower electronic states, 4 runs (120 to 137 atoms): 68 to 109 s each on 16 vCPUs (AMD EPYC).", "RPBE single point on a slab in our DFT code, with a search for lower electronic states, 4 runs (120 to 137 atoms): 51 to 74 s each on 16 vCPUs (AMD EPYC).", "rev-vdW-DF2 force constants of an adsorbate by finite differences in our DFT code, 3 runs (137 atoms): 1,211 to 4,061 s each on 16 vCPUs (AMD EPYC, Intel Xeon).", "rev-vdW-DF2 relaxation with a molecule's height held in our DFT code, with the learned potential PET-MAD choosing the steps, 2 runs (137 atoms): 845 to 1,012 s each on 16 vCPUs (AMD EPYC)."]}